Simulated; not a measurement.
{"property": "capture of carriers at a defect's level", "host": "4H-SiC", "formula": "SiC", "space_group": "P6_3mc", "defect": "C on a site of Si next to C on a site of Si", "symbol": "C_Si–C_Si", "level": "(+1/0)", "lies_on": "the quasi-cubic site of Si and the quasi-cubic site of Si", "series": ["Capture at the levels of C_Si–C_Si in 4H-SiC", "Capture at the (+1/0) level of C_Si in 4H-SiC, alone and with a neighbouring defect"], "method": "Every value is calculated by DFT, and not measured, in our plane-wave PAW DFT code. Each is under its method's name: the screened hybrid HSE06; DD-r²SCAN, which is r²SCAN with a share of 1/ε∞ = 0.151 of unscreened exact exchange; the middle-range hybrid HISS; or plain r²SCAN, whose gap is too narrow. The cell has 160 sites, on r²SCAN's lattice, with a shifted 2×2×2 k-mesh and smooth cutoffs centred on 390 eV (HSE06, DD-r²SCAN, HISS and r²SCAN). Each charge's start came from a search of many sites, shapes and spins in r²SCAN and HSE06, on an earlier build. HSE06 relaxed those starts. To find two states that a downhill path joins, one charge's structure is then given the other charge and relaxed. Each method relaxed both states at those spins, and followed each along the line through the minima, with closed shells kept unpolarised. Lower electronic states were searched for at both minima's structures, and not at the other points. The points take a looser SCF tolerance than the default, which moved a test's energy by under 0.2 meV. Where the carrier leaves its orbital on the defect, the difference of the two curves is extended as a straight line. Levels have Kumagai and Oba's correction (Phys. Rev. B 89, 195205), and count from that method's own band edges. The ions beyond the cell are added, as a second vibration that a point charge displaces, to the relaxation energies, Huang–Rhys factors, light, barriers and cross-sections. Cross-sections follow Alkauskas, Yan and Van de Walle (Phys. Rev. B 90, 075202), on each method's anharmonic curves. All take HSE06's electron–phonon coupling with the bands within 26 meV of the edge, uncorrected for the cell's charge, and a point charge's Sommerfeld factor at HSE06's harmonic mean mass. That analysis is by our own code. There is no spin–orbit coupling, dispersion term, vibrational entropy or narrowing of the gap by vibrations.", "lab_check": {"result": "This kind missed most of the marks that were set before it was compared with measurements. Only its levels passed. The figures are HSE06's, mostly for Si, Ge and GaN, and no gate oxide or silicon nitride was checked.", "levels": "Passed in HSE06 and DD-r²SCAN, and missed in the other two. 55 of 57 were found, and missed by 0.13 eV on average (10% of the gap), and by up to 0.67. DD-r²SCAN's missed by 0.13, HISS's by 0.18 and r²SCAN's by 0.28. Differences within a host missed by 0.14 eV, which is 90% of their mean size, though those over 0.2 eV had the right sign in 93% of pairs. The only three in oxides (Ga₂O₃ and ZnO) were all about 0.4 eV too shallow (34 to 71% of their depth). HSE06's gaps of GaN and AlN are 8% too narrow, and the other hybrids' 5 to 16% too wide. Oxides' gaps may be further off.", "relaxation_energies": "Missed. 20 were too large by 0.17 eV on average (53% of the measured mean), as an offset and not a factor, and the other hybrids' were larger still. In GaN about 0.07 eV of that comes from how the measured ones are defined. Changes within a host were good to 28%, and those over 0.1 eV had the right sign in 96% of pairs. Ten phonon energies were 37% too low, largely as they leave out the ions beyond the cell.", "light": "Missed. All 16 energies were too low, by 0.45 eV on average (17%; DD-r²SCAN's missed by 12% and HISS's by 11%) and by up to 1.3 in ZnO, though changes over 0.2 eV within a host all had the right sign. Ten widths in GaN were within 11% on average, but their order was unreliable.", "cross_sections": "Missed badly. 30 of 44 got a value. The 16 that release under three times their relaxation energy were off by a median factor of 10, and by up to 10⁵. The other 14 were off by a median factor of about 6,000, and by up to 10¹⁰ or more, nearly all too low, as were all 7 at attractive centres.", "barriers": "Missed. The cross-sections' own had a value for only 11, which missed by 0.02 eV on average, or as much as their size. Of the 16 classical barriers on the curves, 8 were under 0.1 eV, and the rest were 0.12 to 2.3 eV. So a high barrier or a small cross-section here doesn't show that the real capture is slow."}, "known_error": "A random sample, of 69 levels of 25 defects, was repeated in HSE06 in a cell about twice as large, at one k-point. In gaps over 2 eV the levels moved by 0.3% of the gap on average, the relaxation energies by 1.5% of their mean and the barriers by 5% of theirs. In narrower gaps those were 1.3%, 7% and 27%, the last mostly in a few cases. Cross-sections typically moved under twofold, but at worst by over 10⁵ (in Ge). By the later, fuller set of those repeats, about one in nine distances between the minima, and one in seven Huang–Rhys factors, moved by 10% or more. Searching 26 crossings in all coordinates changed their barriers by about 20% of their mean, and lowered 5 by over 0.1 eV. In a small cell, VASP's HSE06 repeated 172 sums of the two relaxation energies to 0.3% of their mean in the wider gaps, and to 0.5% in the narrower. In one more it ended in another electronic state, and was 55% higher. A barrier that rests on an extended curve is rough. Searching 61 defects again, with three times the random moves, found a lower state at 7 of their 183 stable charges (4%).", "definitions": "Q is the mass-weighted distance along the straight line from the higher charge's minimum (x = 0) to the lower's (x = 1). A charge's relaxation energy is its energy at the other's structure above its own minimum. Its phonon energy is from the cell's curvature along Q about that minimum, and its Huang–Rhys factor counts the phonons in its relaxation. A barrier on the curves is the least classical energy at which the two states meet, with the carrier at its band's edge. Tunnelling or a crossing off the line can make a real activation energy far lower, and a repulsive centre's field adds to it. Marcus's is (released − λ)²/4λ, for the mean relaxation energy λ, where the two are within twofold. A capture is inverted if it releases more than the final charge's relaxation energy. Light's energies are vertical ones, between the level and that band's edge. They're given where they lie in the gap and both charges keep the carrier on the defect, and don't show that it glows. A width is at half height, for a Gaussian. It takes one vibration along the line for all those in the cell, and so is narrower than they would give wherever soft and stiff ones both take part. A cross-section is for direct capture by many phonons alone, into one final structure, and is the coefficient over √(3kT/m), with the density-of-states mass. It leaves out capture through excited or hydrogen-like states, other vibrations, Auger capture and light, so a real one can be far larger. The carrier is taken to be in its band, though many oxides trap holes by themselves. A host's atom between the sites, with an empty site beside it, has sometimes just swung aside by about 1 Å, with its bonds whole. A small v is a vacancy.", "notes_with_values_in_HSE06_unless_they_name_another_method": ["Some of these results are doubtful; see the notes after them."], "band_gap_eV": {"HSE06": 3.14, "DD-r²SCAN": 3.5, "HISS": 3.68, "r²SCAN": 2.61}, "level_above_valence_band_eV": {"HSE06": 0.24, "DD-r²SCAN": 0.48, "HISS": 0.58, "r²SCAN": 0.0}, "distance_between_the_minima_u½Å": {"HSE06": 2.92, "DD-r²SCAN": 2.89, "HISS": 3.0, "r²SCAN": 2.79}, "longest_move_of_an_atom_Å": {"HSE06": 0.5, "DD-r²SCAN": 0.5, "HISS": 0.52, "r²SCAN": 0.48}, "part_of_each_relaxation_energy_from_ions_beyond_the_cell_eV": 0.09, "states": [{"charge": 1, "net_spin_μB": 1, "structure_in_HSE06": "One C lies 0.47 Å from a 4-fold site of Si, with 3 C at 1.52 to 1.53 Å. One C lies on a 4-fold site of Si, with 4 C at 1.56 to 1.67 Å. Those two atoms are 3.53 Å apart.", "relaxation_is_a_rough_one_from_an_extended_curve_in": "HSE06, DD-r²SCAN, HISS and r²SCAN", "relaxation_energy_eV": {"HSE06": 1.3, "DD-r²SCAN": 1.41, "HISS": 1.53, "r²SCAN": 1.03}, "phonon_energy_meV": {"HSE06": 50, "DD-r²SCAN": 52, "HISS": 54, "r²SCAN": 48}, "Huang_Rhys_factor": {"HSE06": 25.0, "DD-r²SCAN": 26.0, "HISS": 27.0, "r²SCAN": 20.0}}, {"charge": 0, "net_spin_μB": 0, "structure_in_HSE06": "One C lies on a 4-fold site of Si, with 4 C at 1.65 to 1.74 Å. One C lies on a 4-fold site of Si, with 4 C at 1.65 to 1.73 Å. Those two atoms are 2.96 Å apart.", "relaxation_energy_eV": {"HSE06": 1.42, "DD-r²SCAN": 1.38, "HISS": 1.58, "r²SCAN": 1.21}, "phonon_energy_meV": {"HSE06": 67, "DD-r²SCAN": 65, "HISS": 69, "r²SCAN": 62}, "Huang_Rhys_factor": {"HSE06": 21.0, "DD-r²SCAN": 21.0, "HISS": 22.0, "r²SCAN": 19.0}}], "electron_capture": {"reaction": "C_Si–C_Si(+1) + e⁻ → C_Si–C_Si(0)", "centre": "attractive", "energy_released_eV": {"HSE06": 2.9, "DD-r²SCAN": 3.02, "HISS": 3.1, "r²SCAN": 2.61}, "barrier_rests_on_an_extended_curve_in": "r²SCAN", "barrier_on_the_curves_eV": {"HSE06": "not found, as too few points count", "DD-r²SCAN": "not found, as the level stops moving", "HISS": "not found, as the level stops moving"}, "Marcus's_barrier_eV": {"HSE06": 0.44, "DD-r²SCAN": 0.47, "HISS": 0.38, "r²SCAN": 0.5}, "emitted_light_eV": {"HSE06": 1.48, "DD-r²SCAN": 1.64, "HISS": 1.52, "r²SCAN": 1.4}, "its_width_at_0_K_eV": {"HSE06": 0.42, "DD-r²SCAN": 0.42, "HISS": 0.42, "r²SCAN": 0.41}, "doubts_on_the_cross_section": "An attractive centre often captures much faster through its hydrogen-like states.", "direct_multiphonon_cross_section_at_300_K_cm²": {"r²SCAN": 7.3e-22}, "in_HSE06": {"coupling_eV_per_u½Å": 0.085, "coupling_taken_at": "C_Si–C_Si(+1)", "Sommerfeld_factor_at_300_K": 9.5}}, "hole_capture": {"reaction": "C_Si–C_Si(0) + h⁺ → C_Si–C_Si(+1)", "centre": "neutral", "energy_released_eV": {"HSE06": 0.24, "DD-r²SCAN": 0.48, "HISS": 0.58, "r²SCAN": 0.0}, "barrier_rests_on_an_extended_curve_in": "HSE06, DD-r²SCAN, HISS and r²SCAN", "Marcus's_barrier_eV": {"HSE06": 0.23, "DD-r²SCAN": 0.15, "HISS": 0.15, "r²SCAN": 0.28}, "absorbed_light_that_frees_the_carrier_eV": {"HSE06": 1.66, "DD-r²SCAN": 1.86, "HISS": 2.17, "r²SCAN": 1.21}, "direct_multiphonon_cross_section_at_300_K_cm²": {"HSE06": 3.7e-19, "DD-r²SCAN": 1.6e-17, "HISS": 5.7e-18, "r²SCAN": 7.2e-20}, "its_range_among_the_hybrids_in_decades": 1.6, "in_HSE06": {"coupling_eV_per_u½Å": 0.079, "coupling_taken_at": "C_Si–C_Si(+1)", "Sommerfeld_factor_at_300_K": 1.0, "coefficient_at_300_K_cm³_per_s": 3.4e-12, "cross_section_cm²": {"150 K": 1.1e-22, "450 K": 1.1e-17}, "its_activation_energy_near_300_K_eV": 0.26}}, "agreement_between_methods": {"the_level_lies": {"in the gap's lower half": "HSE06, DD-r²SCAN and HISS", "outside the gap": "r²SCAN"}, "the_electron's_capture_is": {"inverted": "HSE06, DD-r²SCAN, HISS and r²SCAN"}, "the_hole's_capture_is": {"not inverted": "HSE06, DD-r²SCAN, HISS and r²SCAN"}, "range_of_λ_among_the_hybrids_as_percent_of_its_mean": 14}, "atoms_in_HSE06": {"orbital_that_takes_the_carrier": "By Löwdin's projections at x = 0.4 and one k-point, which can make like atoms differ, it has 36% on C6 (mostly p) and 11% on C1 (mostly p), and 5% on the half of the atoms that is furthest from the defect.", "bonds_and_near_distances_that_change_most_Å_from_+1_to_0": ["C6–C1 2.728 → 1.735", "C4–C1 1.519 → 1.696", "C6–C2 1.564 → 1.729", "C3–C1 1.518 → 1.646", "C5–C1 1.528 → 1.652", "C6–Si1 1.901 → 1.961"], "columns": "atom | place at x = 0, in Å from the defect's middle | move to x = 1, in Å | moments at x = 0 and 1, in μB | Bader charges likewise", "nearest_atoms": ["C1 | 0.78 1.58 0.08 | -0.07 -0.48 -0.13 | 0.01 0.00 | 0.03 0.07", "C2 | -0.78 -1.58 -0.08 | 0.02 0.12 0.03 | 0.03 0.00 | 0.10 0.07", "C3 | -0.53 1.96 -0.58 | -0.06 -0.04 -0.03 | 0.02 0.00 | -1.88 -2.09", "C4 | 2.09 1.97 -0.59 | 0.01 -0.08 -0.04 | 0.01 0.00 | -1.89 -2.09", "C5 | 0.78 1.20 1.56 | -0.02 -0.07 0.04 | 0.02 0.00 | -1.90 -2.10", "C6 | 0.55 -1.02 -0.70 | 0.07 0.47 0.12 | 0.54 0.00 | -1.46 -1.38", "C7 | -2.11 -0.76 -0.63 | -0.02 0.03 0.01 | 0.01 0.00 | -2.08 -2.09", "C8 | -0.77 -1.53 1.58 | -0.01 0.02 0.02 | 0.01 0.00 | -2.09 -2.10", "C9 | -0.79 -3.15 -0.64 | 0.04 0.09 0.01 | 0.05 0.00 | -2.07 -2.09", "Si1 | 2.25 -1.58 -0.06 | 0.00 0.08 0.00 | 0.05 0.00 | 2.85 2.82", "C10 | 3.77 -0.64 -0.70 | 0.04 -0.01 0.00 | 0.00 0.00 | -2.83 -2.85"]}, "curves_in_HSE06": {"columns": "x | Q in u½Å | the cell's energy in eV above its own minimum, of C_Si–C_Si(+1) | of C_Si–C_Si(0). Brackets mark a point that the curve leaves out, as one charge's electrons are changing their state there or before it, and a dash one that wasn't obtained.", "points": ["-0.91 | -2.64 | 2.595 | (4.591)", "-0.67 | -1.96 | 1.402 | 3.486", "-0.45 | -1.32 | 0.612 | 2.574", "-0.26 | -0.76 | 0.193 | 1.957", "0.00 | 0.00 | 0.000 | 1.332", "0.20 | 0.58 | 0.091 | 0.963", "0.40 | 1.17 | 0.296 | 0.648", "0.60 | 1.75 | (0.482) | 0.362", "0.80 | 2.33 | (0.515) | 0.119", "1.00 | 2.92 | (0.414) | 0.000", "1.23 | 3.60 | (0.748) | 0.345", "1.30 | 3.78 | – | 0.625", "1.41 | 4.10 | – | 1.467", "1.50 | 4.37 | – | 2.691"]}, "host_crystal": {"primitive_cell_Å": ["3.0779 0.0000 0.0000", "-1.5390 2.6655 0.0000", "0.0000 0.0000 10.0772"], "supercell_matrix": [[0, 4, 0], [2, -1, -1], [-5, -2, 0]], "nearest_image_Å": 12.3, "means_over_directions_in_r²SCAN": {"optical_permittivity": 6.64, "static_permittivity": 10.0, "mean_longitudinal_optical_phonon_meV": 121}, "masses_of_one_band_and_valley_in_HSE06": {"electron": {"density_of_states": 0.35, "harmonic_mean": 0.34}, "hole": {"density_of_states": 1.6, "harmonic_mean": 0.68}}}, "notes_on_the_results": {"notes_with_values_in_HSE06_unless_they_name_another_method": ["At the other charge's structure C_Si–C_Si(0) has a lower electronic state than the one whose values are given: by 0.05 eV in DD-r²SCAN (net spin 0 μB) and 0.12 eV in HISS (net spin 0 μB).", "In the search for starts this pair at 0 lay above its separated parts at every Fermi level, so there it isn't bound, and would last only while they can't move.", "In HSE06 and DD-r²SCAN the curves leave out one or more points at or between the minima, from where the energy or slope breaks from their trend, so barriers beyond that are less sure.", "In DD-r²SCAN and HISS the level stops moving along the line before it reaches the conduction band. An excited state, which an extended curve may follow, or other motions could still take it there, so this doesn't show that electrons are captured slowly.", "In r²SCAN the level lies outside the gap, so one of the two charges would give up its carrier to a band."]}, "run_times": ["HSE06 relaxation and search for lower electronic states in our DFT code, 3 runs (160 atoms): 19 to 22 s each on one H100.", "HSE06 in our DFT code: both charges' relaxations, the points of both curves, and the searches for lower electronic states (160 atoms): 162 s on one H100.", "HSE06 relaxation of the perfect supercell, and band edges in the primitive cell, in our DFT code (160 atoms): 12 s on one H200.", "HSE06 electron–phonon couplings with the band edges in our DFT code (160 atoms): 63 s on one H100.", "DD-r²SCAN in our DFT code: both charges' relaxations, the points of both curves, and the searches for lower electronic states (160 atoms): 272 s on one H100.", "DD-r²SCAN relaxation of the perfect supercell, and band edges in the primitive cell, in our DFT code (160 atoms): 15 s on one H100.", "HISS in our DFT code: both charges' relaxations, the points of both curves, and the searches for lower electronic states (160 atoms): 228 s on one H100.", "HISS relaxation of the perfect supercell, and band edges in the primitive cell, in our DFT code (160 atoms): 33 s on one H200.", "r²SCAN in our DFT code: both charges' relaxations, the points of both curves, and the searches for lower electronic states (160 atoms): 921 s on 32 vCPUs (Intel Xeon 6975P-C).", "r²SCAN relaxation of the perfect supercell, and band edges in the primitive cell, in our DFT code (160 atoms): 17 s on 32 vCPUs (AMD EPYC)."]}